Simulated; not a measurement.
{"formula": "Pd16B3", "space_group": "C2/c", "property": "electric field gradients and quadrupole couplings", "method": {"name": "r²SCAN", "program": "our DFT code", "known_error": "In our tests on 74 crystals, 83 quadrupole couplings of various elements lay typically 10% from the measured ones, and within 25% four times in five, though small ones can be far off."}, "notes": ["The gradients are for atoms at rest. Vzz is the tensor's principal value of largest size. A coupling is the size of eQVzz/h, for the isotope's tabulated quadrupole moment Q (Stone, IAEA, INDC(NDS)-0833, 2021). A site's number counts its element's sites in the structure's order."], "structure": {"cell": {"a": 16.203, "b": 8.108, "c": 9.009, "beta": 116.76}, "sites": [["Pd", "4e", 0, 0.1209, 0.25], ["Pd", "4e", 0, 0.6295, 0.25], ["Pd", "8f", 0.0583, 0.125, -0.0001], ["Pd", "8f", 0.0642, 0.3757, 0.5067], ["Pd", "8f", 0.1234, 0.1243, 0.7448], ["Pd", "8f", 0.1271, 0.3743, 0.2499], ["Pd", "8f", 0.1861, 0.3776, 0.9992], ["Pd", "8f", 0.1872, 0.1339, 0.5001], ["Pd", "8f", 0.2491, 0.376, 0.745], ["B", "4e", 0, 0.3751, 0.25], ["B", "8f", 0.1834, 0.1167, 0.9995]], "relaxed_in": "r²SCAN", "starting_structure": "a calculated one from the Materials Project"}, "values": {"sites": {"Pd1": {"Vzz_1e21_V_per_m2": 4.41, "asymmetry": 0.08, "isotope": "105Pd", "quadrupole_coupling_size_MHz": 70.3, "highest_NQR_line_MHz": 21.1}, "Pd2": {"Vzz_1e21_V_per_m2": 4.05, "asymmetry": 0.12, "isotope": "105Pd", "quadrupole_coupling_size_MHz": 64.7, "highest_NQR_line_MHz": 19.3}, "Pd3": {"Vzz_1e21_V_per_m2": 4.67, "asymmetry": 0.12, "isotope": "105Pd", "quadrupole_coupling_size_MHz": 74.6, "highest_NQR_line_MHz": 22.3}, "Pd4": {"Vzz_1e21_V_per_m2": 3.62, "asymmetry": 0.12, "isotope": "105Pd", "quadrupole_coupling_size_MHz": 57.7, "highest_NQR_line_MHz": 17.3}, "Pd5": {"Vzz_1e21_V_per_m2": 4.83, "asymmetry": 0.07, "isotope": "105Pd", "quadrupole_coupling_size_MHz": 77.0, "highest_NQR_line_MHz": 23.1}, "Pd6": {"Vzz_1e21_V_per_m2": 4.25, "asymmetry": 0.14, "isotope": "105Pd", "quadrupole_coupling_size_MHz": 67.8, "highest_NQR_line_MHz": 20.3}, "Pd7": {"Vzz_1e21_V_per_m2": -3.25, "asymmetry": 0.19, "isotope": "105Pd", "quadrupole_coupling_size_MHz": 51.8, "highest_NQR_line_MHz": 15.4}, "Pd8": {"Vzz_1e21_V_per_m2": 4.53, "asymmetry": 0.21, "isotope": "105Pd", "quadrupole_coupling_size_MHz": 72.4, "highest_NQR_line_MHz": 21.5}, "Pd9": {"Vzz_1e21_V_per_m2": 4.54, "asymmetry": 0.11, "isotope": "105Pd", "quadrupole_coupling_size_MHz": 72.4, "highest_NQR_line_MHz": 21.7}, "B1": {"Vzz_1e21_V_per_m2": 0.03}, "B2": {"Vzz_1e21_V_per_m2": -0.12, "asymmetry": 0.51, "Vzz_axis": "towards a neighbouring Pd", "isotope": "11B", "quadrupole_coupling_size_MHz": 0.114, "highest_NQR_line_MHz": 0.059}}}, "ground_state": {"method": "r²SCAN", "program": "our DFT code", "energy_above_hull_meV_per_atom": 0, "magnetic_order": "none"}, "notes_on_the_results": {"notes": ["By Löwdin's projections, B1's p orbital along the axis of Vzz holds 0.79 electrons, and the two across it 0.79 each on average; B2's p orbital along the axis of Vzz holds 0.79 electrons, and the two across it 0.78 each on average. These counts move charge from anions to cations, so they compare only between sites with like neighbours, and to about 0.03 electron. In our tests an imbalance of under 0.2 electron followed the gradient poorly.", "The gradient at Pd1, Pd2, Pd3, Pd4, Pd5, Pd6, Pd7, Pd8 and Pd9 is what is left of large parts that cancel. In our repeats of gradients over 0.3 × 10²¹ V/m² that passed our other checks, our DFT code's and VASP's sizes differed by over a quarter at 3 of 36 sites of Pd and 12 of 55 of Pt.", "At Pd1, Pd2, Pd3, Pd4, Pd5, Pd6, Pd7, Pd8 and Pd9, a coarser mesh of k-points may change the gradient by up to a quarter, or by 0.04 × 10²¹ V/m² where it is small.", "At B1 the asymmetry comes out as 0.16, with Vzz towards a neighbouring Pd, and 11B's coupling and highest NQR line as 0.027 and 0.014 MHz. Only Vzz is given as a value, and it shows only that the gradient is near zero, since in a metal so small a one may be mostly the k-mesh's noise."]}, "run_times": {"this_property": ["Our DFT code, r²SCAN single point with electric field gradients, 2 runs (38 atoms): 36 s (120 k-points) and 70 s (240 k-points) on 16 vCPUs (AMD EPYC).", "Our DFT code, r²SCAN single point (38 atoms, 180 k-points): 4.3 min on 16 vCPUs (Intel Xeon).", "Together these used 97 vCPU-minutes."]}}